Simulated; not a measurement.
{"formula": "PbSiF6", "space_group": "R-3m", "property": "orbital make-up of the electronic states", "method": {"name": "r²SCAN, with Löwdin's projections of the states", "program": "our DFT code", "known_error": "In our tests on 61 crystals, our DFT code and VASP agreed within 0.05 eV on a centre and 1 point on a share nine times in ten, but another choice of orbitals often changes a share by 10 to 60% of itself, and typically moves a centre by 0.1 eV, or by 0.3 for an early metal's d and 0.7 for a metal's p."}, "notes": ["Our DFT code projects the states on free atoms' orbitals, made orthogonal by Löwdin's method, and our own script averages over energy, so counts and shares are approximate.", "A shell's centre is the mean energy of the middle 80% of its filled states, over all its element's atoms, and its marks are the means around their 10% and 90% points. Its count includes its share of the bonds, so a formally empty shell has one too.", "What a shell has below the lowest energy that is counted, as in the 2s bands of N, O and F, is left out, so its count can be short.", "Energies are from the valence-band top, and states are counted down to −12 eV, or −17 for Pb 6s. A shell may have gaps between its marks, so its centre is a mean and needn't be a level. Weight in a distant band can pull a mark far out, and the centre too.", "The shares of the highest filled and the lowest empty state are means over any states that are degenerate with them. Those within 0.3 eV can differ, since a flatter band nearby can outweigh that state.", "The rest of the states lies in shells that aren't named, such as most elements' outer s, or in no orbital, as between the atoms.", "These states are calculated without spin–orbit coupling, which would split Pb 6p.", "The remaining notes are on the crystal's structure and ground state.", "Without spin–orbit coupling, the gap in r²SCAN of a halide of Tl or Pb is typically about 10% too narrow.", "With spin–orbit coupling a gap in r²SCAN is usually too narrow, so it needn't be nearer the real one than the gap without."], "values": {"filled_shells": {"Pb 6s": {"electrons_per_atom": 1.9, "centre_eV": -3.52, "lower_mark_eV": -6.2, "upper_mark_eV": -0.3}, "Pb 6p": {"electrons_per_atom": 0.6, "centre_eV": -3.22, "lower_mark_eV": -5.2, "upper_mark_eV": -1.5}, "Si 3p": {"electrons_per_atom": 0.6, "centre_eV": -4.43, "lower_mark_eV": -5.1, "upper_mark_eV": -3.4}, "F 2p": {"electrons_per_atom": 5.6, "centre_eV": -2.31, "lower_mark_eV": -5.0, "upper_mark_eV": -0.6}}, "shares_within_0.3_eV_of_the_valence_band_top_percent": {"F 2p": 81, "Pb 6s": 18, "the rest": 1}, "shares_within_0.3_eV_of_the_conduction_band_bottom_percent": {"Pb 6p": 78, "F 2p": 6, "the rest": 15}, "shares_of_the_highest_filled_state_percent": {"F 2p": 71, "Pb 6s": 28, "the rest": 1}, "shares_of_the_lowest_empty_state_percent": {"Pb 6p": 78, "F 2p": 5, "the rest": 17}}, "structure": {"cell": {"a": 7.047, "c": 6.727}, "sites": [["Pb", "3a", 0, 0, 0], ["Si", "3b", 0, 0, 0.5], ["F", "18h", 0.1119, 0.8881, 0.649]], "relaxed_in": "r²SCAN", "starting_structure": "a calculated one, made by putting other elements into a structure from the Materials Project or the Crystallography Open Database and relaxing it with the learned potential PET-OMat"}, "ground_state": {"method": "r²SCAN", "program": "our DFT code", "energy_above_hull_meV_per_atom": 0, "magnetic_order": "none"}, "run_times": {"this_property": ["Our DFT code, r²SCAN single point with density of states (8 atoms, 6×6×6 k-mesh, 12×12×12 k-mesh for the density of states): 4 s on 16 vCPUs (AMD EPYC)."]}}